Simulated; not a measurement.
{"formula": "SnO2", "space_group": "P4_2/mnm", "property": "the electronic and static permittivities, Born charges and optical vibrations at Γ", "method": {"name": "the dielectric response, starting from the crystal as relaxed in PBE+D3", "program": "our DFT code", "run_in": "PBE+D3", "as_run": ["Our DFT code calculated the response to a field and the vibrations at Γ by perturbation theory in PBE+D3, for the relaxed crystal."], "by_quantity": ["birefringence: PBE+D3, of the electrons alone, at long wavelengths; in size", "refractive index: PBE+D3, of the electrons alone, at long wavelengths"], "in_general": "Perturbation theory gives the electronic permittivity and, except in most magnets, the Born charges. Where it can't take the ground state's functional, another stands in. Harmonic vibrations give the ions' part. Against measurements, r²SCAN's electronic permittivity was typically 5% off (HSE06's 2%), at worst 31% high or 66% low, and the top frequency 3%. Across 120 crystals, r²SCAN's static permittivity was typically 4% off below 20, and 21% above. Our DFT code gives the electrons' response and force constants. A repeat uses VASP. Our own scripts take slopes where runs give only forces or Berry phases, impose symmetry and sum rules, find the modes, and apply Gonze and Lee's formulas.", "caveats": ["In our tests r²SCAN's ε∞ was 7% above measurement in GaAs, but 29% in Cu₂O, whose band edge has d states."]}, "notes": ["Our DFT code calculated the response to a field and the vibrations at Γ by perturbation theory in PBE+D3, for the relaxed crystal."], "caution": "Some of these results are doubtful; see the notes after them.", "structure": {"cell": {"a": 4.794, "c": 3.23}, "sites": [["Sn", "2a", 0, 0, 0], ["O", "4f", 0.3062, 0.3062, 0]], "relaxed_in": "PBE+D3", "starting_structure": "a measured one from the Crystallography Open Database"}, "values": {"electronic_permittivity": 4.73, "static_permittivity": 12.7, "refractive_index": 2.174, "birefringence": 0.07, "lowest_optical_vibration_at_Γ_in_cm⁻¹": 99, "highest_vibration_at_Γ_without_the_longitudinal_shift_in_cm⁻¹": 726, "highest_vibration_at_Γ_with_the_longitudinal_shift_in_cm⁻¹": 726}, "notes_on_the_results": {"notes": ["Electronic permittivity ε∞, with the ions held: 4.62 in the plane of a and b and 4.93 along c, with a mean of 4.73. Well below the gap and above the vibrations, the mean gives a refractive index of 2.174, and the birefringence is 0.070, with the higher index for a field along c. In PBE+D3, whose gaps are usually too narrow, the least direct gap is only 0.84 eV, so the index and the figures that follow from it may be too large. In our tests r²SCAN's ε∞ was 7% above measurement in GaAs, but 29% in Cu₂O, whose band edge has d states.", "Born charges in e, as means over directions: Sn +4.29 (principal values +3.65, +4.57 and +4.67), O −2.15 (principal values −2.85, −2.28 and −1.31).", "Static permittivity, with the ions free and the cell held: 13.7 in the plane of a and b and 10.6 along c, with a mean of 12.7. Of the 7.95 that the ions add to the mean, 4.07 comes from the vibration at 218 cm⁻¹ (kinetic energy 80% O and 20% Sn), 1.89 from that at 439 cm⁻¹ (79% O and 21% Sn) and 1.34 from that at 569 cm⁻¹ (92% O). The polar vibrations' mean frequency, weighted by what each adds and taken over inverse squares, is 271 cm⁻¹.", "Optical vibrations at Γ, without the longitudinal shift, in cm⁻¹: 99, 142, 218* (×2), 269* (×2), 344, 439*, 448 (×2), 539, 569* (×2), 601, 726. Those marked * are infrared-active. The lowest one's kinetic energy is 100% O, and the highest one's 100% O. With the field that a long polar wave brings, the polar vibrations reach 703 cm⁻¹ at most, so the highest frequency is still the 726 of one that isn't polar."], "on_the_method": {"caveats": ["In PBE+D3, whose gaps are usually too narrow, the least direct gap is only 0.84 eV, so the index and the figures that follow from it may be too large."]}}, "run_times": {"this_calculation": ["Our DFT code, PBE+D3 DFPT Γ-point phonons, permittivity and Born charges with their ground state (6 atoms, 300 k-points, 1,200-point k-mesh for the field's response in a reduced basis): 1.7 min on 4 vCPUs (Intel Xeon)."]}}